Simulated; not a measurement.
{"series": "The ions of ZrClX, in the gas", "what_changes": "the ligand X", "about": "These values are gathered from the members' own records, and the series may have further members that aren't given here. A pair of members is compared in the methods that have both. The methods disagree on it if two put it in opposite orders, each by more than any stated margin, and it's otherwise too close to tell if one is within that margin. Signs are counted likewise. A percentage is null where the mean size is within the margin. Agreement between methods doesn't show that they're right.", "quantities": [{"quantity": "the vertical ionisation energy, in eV", "methods_and_checks": ["Single points in PySCF, in a triple-zeta basis with diffuse functions (quadruple zeta for CCSD(T)), on ωB97X-D3(BJ) structures, with a shared spin–orbit shift and, unless the value is vertical, zero-point energy. A member may never have been made. The check that follows covers only the members that are marked as within it. On 24 measured vertical ionisation energies of transition metals' compounds (d⁰ and d¹⁰ halides and oxides, metallocenes and two carbonyls), ωB97M-V is off by a mean of 0.22 eV (2.3%), which passes the limit of 5% that was set beforehand, as do its trends."], "members": [{"member": "ZrCpCl (X = Cp)", "ωB97M-V": 6.23, "PBE0-D3(BJ)": 6.35, "r²SCAN-D4": 6.45, "B2GP-PLYP-D3(BJ)": 6.34, "CCSD(T)": 6.42}, {"member": "ZrHCl (X = H)", "ωB97M-V": 7.17, "PBE0-D3(BJ)": 7.3, "r²SCAN-D4": 7.36, "B2GP-PLYP-D3(BJ)": 7.25, "CCSD(T)": 7.27}, {"member": "ZrMeCl (X = Me)", "note": "The lowest state of ZrMeCl⁺ at the neutral's structure differs from the neutral's by more than one electron's orbital, so a spectrum's first strong band may be another's. The singlet of ZrMeCl lies too close to its triplet to be sure of its spin.", "ωB97M-V": 6.83, "PBE0-D3(BJ)": 6.92, "r²SCAN-D4": 6.93, "B2GP-PLYP-D3(BJ)": 6.88, "CCSD(T)": 6.92}, {"member": "ZrEtCl (X = Et)", "note": "ZrEtCl has 1 further Zr–C contact at a bonding distance (2.60 Å) and 1 further Zr–H contact at a bonding distance (2.17 Å). The singlet of ZrEtCl lies too close to its triplet to be sure of its spin.", "ωB97M-V": 6.38, "PBE0-D3(BJ)": 6.5, "r²SCAN-D4": 6.54, "B2GP-PLYP-D3(BJ)": 6.45, "CCSD(T)": 6.51}, {"member": "ZrFCl (X = F)", "note": "It's within the check. The lowest state of ZrFCl⁺ at the neutral's structure differs from the neutral's by more than one electron's orbital, so a spectrum's first strong band may be another's.", "ωB97M-V": 7.29, "PBE0-D3(BJ)": 7.44, "r²SCAN-D4": 7.46, "B2GP-PLYP-D3(BJ)": 7.39, "CCSD(T)": 7.42}, {"member": "ZrCl2 (X = Cl)", "note": "It's within the check. The lowest state of ZrCl2⁺ at the neutral's structure differs from the neutral's by more than one electron's orbital, so a spectrum's first strong band may be another's.", "ωB97M-V": 7.42, "PBE0-D3(BJ)": 7.54, "r²SCAN-D4": 7.58, "B2GP-PLYP-D3(BJ)": 7.51, "CCSD(T)": 7.57}, {"member": "ZrClBr (X = Br)", "note": "It's within the check. The lowest state of ZrClBr⁺ at the neutral's structure differs from the neutral's by more than one electron's orbital, so a spectrum's first strong band may be another's.", "ωB97M-V": 7.41, "PBE0-D3(BJ)": 7.5, "r²SCAN-D4": 7.54, "B2GP-PLYP-D3(BJ)": 7.47, "CCSD(T)": 7.55}, {"member": "ZrClI (X = I)", "note": "It's within the check. The lowest state of ZrClI⁺ at the neutral's structure differs from the neutral's by more than one electron's orbital, so a spectrum's first strong band may be another's.", "ωB97M-V": 7.34, "PBE0-D3(BJ)": 7.4, "r²SCAN-D4": 7.43, "B2GP-PLYP-D3(BJ)": 7.36, "CCSD(T)": 7.43}, {"member": "ZrCl(NH2) (X = NH2, amido)", "note": "The singlet of ZrCl(NH2) lies too close to its triplet to be sure of its spin.", "ωB97M-V": 6.68, "PBE0-D3(BJ)": 6.81, "r²SCAN-D4": 6.85, "B2GP-PLYP-D3(BJ)": 6.77, "CCSD(T)": 6.83}, {"member": "ZrCl(NMe2) (X = NMe2, dimethylamido)", "note": "The methods disagree on the spin of ZrCl(NMe2): the singlet is lower in ωB97M-V, by up to 0.02 eV. The relaxed ZrCl(NMe2) is taken as the triplet in every method.", "ωB97M-V": 6.33, "PBE0-D3(BJ)": 6.44, "r²SCAN-D4": 6.46, "B2GP-PLYP-D3(BJ)": 6.39, "CCSD(T)": 6.46}, {"member": "ZrCl(OH) (X = OH, hydroxo)", "note": "The lowest state of ZrCl(OH)⁺ at the neutral's structure differs from the neutral's by more than one electron's orbital, so a spectrum's first strong band may be another's. The singlet of ZrCl(OH) lies too close to its triplet to be sure of its spin.", "ωB97M-V": 6.86, "PBE0-D3(BJ)": 7.01, "r²SCAN-D4": 7.05, "B2GP-PLYP-D3(BJ)": 6.96, "CCSD(T)": 7.03}, {"member": "ZrCl(OMe) (X = OMe, methoxo)", "note": "The lowest state of ZrCl(OMe)⁺ at the neutral's structure differs from the neutral's by more than one electron's orbital, so a spectrum's first strong band may be another's. The singlet of ZrCl(OMe) lies too close to its triplet to be sure of its spin.", "ωB97M-V": 6.68, "PBE0-D3(BJ)": 6.81, "r²SCAN-D4": 6.84, "B2GP-PLYP-D3(BJ)": 6.76, "CCSD(T)": 6.84}, {"member": "ZrCl(OEt) (X = OEt, ethoxo)", "note": "The lowest state of ZrCl(OEt)⁺ at the neutral's structure differs from the neutral's by more than one electron's orbital, so a spectrum's first strong band may be another's. The singlet of ZrCl(OEt) lies too close to its triplet to be sure of its spin.", "ωB97M-V": 6.61, "PBE0-D3(BJ)": 6.73, "r²SCAN-D4": 6.75, "B2GP-PLYP-D3(BJ)": 6.68, "CCSD(T)": 6.74}], "agreement": {"margin": 0.05, "all methods": {"on_each_member's_sign": {"agree": 13, "disagree": 0}, "on_each_pair's_order": {"agree": 72, "disagree": 0, "too_close_to_tell": 6}}, "PBE0-D3(BJ) against ωB97M-V": {"on_each_member's_sign": {"agree": 13, "disagree": 0}, "on_each_pair's_order": {"agree": 73, "disagree": 0, "too_close_to_tell": 5}, "mean_difference": 0.117, "mean_absolute_difference_as_percent_of_the_mean_size": 1.7, "mean_absolute_difference_in_changes_between_members_as_percent_of_their_mean_size": 5.5}, "r²SCAN-D4 against ωB97M-V": {"on_each_member's_sign": {"agree": 13, "disagree": 0}, "on_each_pair's_order": {"agree": 72, "disagree": 0, "too_close_to_tell": 6}, "mean_difference": 0.155, "mean_absolute_difference_as_percent_of_the_mean_size": 2.3, "mean_absolute_difference_in_changes_between_members_as_percent_of_their_mean_size": 8.4}, "B2GP-PLYP-D3(BJ) against ωB97M-V": {"on_each_member's_sign": {"agree": 13, "disagree": 0}, "on_each_pair's_order": {"agree": 72, "disagree": 0, "too_close_to_tell": 6}, "mean_difference": 0.0754, "mean_absolute_difference_as_percent_of_the_mean_size": 1.1, "mean_absolute_difference_in_changes_between_members_as_percent_of_their_mean_size": 5.6}, "CCSD(T) against ωB97M-V": {"on_each_member's_sign": {"agree": 13, "disagree": 0}, "on_each_pair's_order": {"agree": 72, "disagree": 0, "too_close_to_tell": 6}, "mean_difference": 0.135, "mean_absolute_difference_as_percent_of_the_mean_size": 2.0, "mean_absolute_difference_in_changes_between_members_as_percent_of_their_mean_size": 6.9}}}, {"quantity": "the adiabatic ionisation energy, in eV", "methods_and_checks": ["Single points in PySCF, in a triple-zeta basis with diffuse functions (quadruple zeta for CCSD(T)), on ωB97X-D3(BJ) structures, with a shared spin–orbit shift and, unless the value is vertical, zero-point energy. A member may never have been made. Each ion has the lowest form that any start reached. Other isomers weren't searched for, and may lie lower. The check that follows covers only the members that are marked as within it. On 23 measured adiabatic ionisation energies of transition metals' compounds (small oxides, carbonyls, Cp compounds and three monofluorides), ωB97M-V is off by a mean of 0.22 eV (2.9%), which passes the limit of 5% that was set beforehand, as do its trends."], "members": [{"member": "ZrCpCl (X = Cp)", "ωB97M-V": 6.21, "PBE0-D3(BJ)": 6.31, "r²SCAN-D4": 6.42, "B2GP-PLYP-D3(BJ)": 6.32, "CCSD(T)": 6.39}, {"member": "ZrHCl (X = H)", "ωB97M-V": 7.01, "PBE0-D3(BJ)": 7.08, "r²SCAN-D4": 7.1, "B2GP-PLYP-D3(BJ)": 7.02, "CCSD(T)": 7.02}, {"member": "ZrMeCl (X = Me)", "note": "The singlet of ZrMeCl lies too close to its triplet to be sure of its spin.", "ωB97M-V": 6.62, "PBE0-D3(BJ)": 6.66, "r²SCAN-D4": 6.65, "B2GP-PLYP-D3(BJ)": 6.62, "CCSD(T)": 6.66}, {"member": "ZrEtCl (X = Et)", "note": "ZrEtCl has 1 further Zr–C contact at a bonding distance (2.60 Å) and 1 further Zr–H contact at a bonding distance (2.17 Å). The singlet of ZrEtCl lies too close to its triplet to be sure of its spin.", "ωB97M-V": 6.28, "PBE0-D3(BJ)": 6.35, "r²SCAN-D4": 6.38, "B2GP-PLYP-D3(BJ)": 6.29, "CCSD(T)": 6.34}, {"member": "ZrFCl (X = F)", "ωB97M-V": 7.15, "PBE0-D3(BJ)": 7.22, "r²SCAN-D4": 7.2, "B2GP-PLYP-D3(BJ)": 7.21, "CCSD(T)": 7.23}, {"member": "ZrCl2 (X = Cl)", "ωB97M-V": 7.2, "PBE0-D3(BJ)": 7.22, "r²SCAN-D4": 7.2, "B2GP-PLYP-D3(BJ)": 7.23, "CCSD(T)": 7.26}, {"member": "ZrClBr (X = Br)", "ωB97M-V": 7.17, "PBE0-D3(BJ)": 7.17, "r²SCAN-D4": 7.15, "B2GP-PLYP-D3(BJ)": 7.17, "CCSD(T)": 7.22}, {"member": "ZrClI (X = I)", "ωB97M-V": 7.12, "PBE0-D3(BJ)": 7.08, "r²SCAN-D4": 7.06, "B2GP-PLYP-D3(BJ)": 7.07, "CCSD(T)": 7.12}, {"member": "ZrCl(NH2) (X = NH2, amido)", "note": "The singlet of ZrCl(NH2) lies too close to its triplet to be sure of its spin.", "ωB97M-V": 6.5, "PBE0-D3(BJ)": 6.54, "r²SCAN-D4": 6.53, "B2GP-PLYP-D3(BJ)": 6.54, "CCSD(T)": 6.57}, {"member": "ZrCl(NMe2) (X = NMe2, dimethylamido)", "note": "The methods disagree on the spin of ZrCl(NMe2): the singlet is lower in ωB97M-V, by up to 0.02 eV. The relaxed ZrCl(NMe2) is taken as the triplet in every method.", "ωB97M-V": 6.13, "PBE0-D3(BJ)": 6.18, "r²SCAN-D4": 6.16, "B2GP-PLYP-D3(BJ)": 6.12, "CCSD(T)": 6.15}, {"member": "ZrCl(OH) (X = OH, hydroxo)", "note": "The singlet of ZrCl(OH) lies too close to its triplet to be sure of its spin.", "ωB97M-V": 6.64, "PBE0-D3(BJ)": 6.69, "r²SCAN-D4": 6.67, "B2GP-PLYP-D3(BJ)": 6.69, "CCSD(T)": 6.72}, {"member": "ZrCl(OMe) (X = OMe, methoxo)", "note": "The singlet of ZrCl(OMe) lies too close to its triplet to be sure of its spin.", "ωB97M-V": 6.4, "PBE0-D3(BJ)": 6.44, "r²SCAN-D4": 6.41, "B2GP-PLYP-D3(BJ)": 6.41, "CCSD(T)": 6.45}, {"member": "ZrCl(OEt) (X = OEt, ethoxo)", "note": "The singlet of ZrCl(OEt) lies too close to its triplet to be sure of its spin.", "ωB97M-V": 6.32, "PBE0-D3(BJ)": 6.35, "r²SCAN-D4": 6.32, "B2GP-PLYP-D3(BJ)": 6.31, "CCSD(T)": 6.36}], "agreement": {"margin": 0.05, "all methods": {"on_each_member's_sign": {"agree": 13, "disagree": 0}, "on_each_pair's_order": {"agree": 65, "disagree": 1, "too_close_to_tell": 12}}, "PBE0-D3(BJ) against ωB97M-V": {"on_each_member's_sign": {"agree": 13, "disagree": 0}, "on_each_pair's_order": {"agree": 68, "disagree": 0, "too_close_to_tell": 10}, "mean_difference": 0.0415, "mean_absolute_difference_as_percent_of_the_mean_size": 0.7, "mean_absolute_difference_in_changes_between_members_as_percent_of_their_mean_size": 8.3}, "r²SCAN-D4 against ωB97M-V": {"on_each_member's_sign": {"agree": 13, "disagree": 0}, "on_each_pair's_order": {"agree": 65, "disagree": 1, "too_close_to_tell": 12}, "mean_difference": 0.0385, "mean_absolute_difference_as_percent_of_the_mean_size": 0.8, "mean_absolute_difference_in_changes_between_members_as_percent_of_their_mean_size": 15.0}, "B2GP-PLYP-D3(BJ) against ωB97M-V": {"on_each_member's_sign": {"agree": 13, "disagree": 0}, "on_each_pair's_order": {"agree": 68, "disagree": 0, "too_close_to_tell": 10}, "mean_difference": 0.0192, "mean_absolute_difference_as_percent_of_the_mean_size": 0.4, "mean_absolute_difference_in_changes_between_members_as_percent_of_their_mean_size": 9.4}, "CCSD(T) against ωB97M-V": {"on_each_member's_sign": {"agree": 13, "disagree": 0}, "on_each_pair's_order": {"agree": 69, "disagree": 0, "too_close_to_tell": 9}, "mean_difference": 0.0569, "mean_absolute_difference_as_percent_of_the_mean_size": 0.9, "mean_absolute_difference_in_changes_between_members_as_percent_of_their_mean_size": 9.8}}}, {"quantity": "the adiabatic electron affinity, in eV", "methods_and_checks": ["Single points in PySCF, in a triple-zeta basis with diffuse functions (quadruple zeta for CCSD(T)), on ωB97X-D3(BJ) structures, with a shared spin–orbit shift and, unless the value is vertical, zero-point energy. A member may never have been made. Each ion has the lowest form that any start reached. Other isomers weren't searched for, and may lie lower. The check that follows covers only the members that are marked as within it. On 36 measured adiabatic electron affinities of transition metals' compounds (mostly oxides and carbonyls, with only two halides), ωB97M-V is off by a mean of 0.20 eV (9.8%), which passes the limit of 12% that was set beforehand, as do its trends."], "members": [{"member": "ZrCpCl (X = Cp)", "note": "The methods disagree on the spin of ZrCpCl⁻: the doublet is lower in ωB97M-V, by up to 0.03 eV. The relaxed ZrCpCl⁻ is taken as the quartet in every method.", "ωB97M-V": 0.68, "PBE0-D3(BJ)": 0.85, "r²SCAN-D4": 0.9, "B2GP-PLYP-D3(BJ)": 0.71, "CCSD(T)": 0.79}, {"member": "ZrHCl (X = H)", "ωB97M-V": 1.12, "PBE0-D3(BJ)": 0.92, "r²SCAN-D4": 0.95, "B2GP-PLYP-D3(BJ)": 1.05, "CCSD(T)": 1.22}, {"member": "ZrMeCl (X = Me)", "note": "The singlet of ZrMeCl lies too close to its triplet to be sure of its spin. In the reference determinant of B2GP-PLYP-D3(BJ), ZrMeCl⁻ is a mixture of spins (⟨S²⟩ is 1.03, against 0.75 for a pure doublet), which makes B2GP-PLYP-D3(BJ) less sure.", "ωB97M-V": 1.1, "PBE0-D3(BJ)": 0.89, "r²SCAN-D4": 0.91, "B2GP-PLYP-D3(BJ)": 1.0, "CCSD(T)": 1.22}, {"member": "ZrEtCl (X = Et)", "note": "ZrEtCl has 1 further Zr–C contact at a bonding distance (2.60 Å) and 1 further Zr–H contact at a bonding distance (2.17 Å). The singlet of ZrEtCl lies too close to its triplet to be sure of its spin. In the reference determinant of B2GP-PLYP-D3(BJ), ZrEtCl⁻ is a mixture of spins (⟨S²⟩ is 1.13, against 0.75 for a pure doublet), which makes B2GP-PLYP-D3(BJ) less sure.", "ωB97M-V": 0.88, "PBE0-D3(BJ)": 0.68, "r²SCAN-D4": 0.7, "B2GP-PLYP-D3(BJ)": 0.77, "CCSD(T)": 0.99}, {"member": "ZrFCl (X = F)", "note": "The methods disagree on the spin of ZrFCl⁻: the quartet is lower in r²SCAN-D4, by up to 0.04 eV. The relaxed ZrFCl⁻ is taken as the doublet in every method. In r²SCAN-D4 the vertical affinity is above the adiabatic one, by up to 0.11 eV in electronic energy, which a method's own lowest structures and states couldn't give. These are single points on ωB97X-D3(BJ)'s, so at least one of the two values is poor there.", "ωB97M-V": 1.35, "PBE0-D3(BJ)": 1.09, "r²SCAN-D4": 0.96, "B2GP-PLYP-D3(BJ)": 1.3, "CCSD(T)": 1.42}, {"member": "ZrCl2 (X = Cl)", "ωB97M-V": 1.56, "PBE0-D3(BJ)": 1.27, "r²SCAN-D4": 1.33, "B2GP-PLYP-D3(BJ)": 1.47, "CCSD(T)": 1.58}, {"member": "ZrClBr (X = Br)", "note": "The methods disagree on the spin of ZrClBr⁻: the quartet is lower in PBE0-D3(BJ), by up to 0.02 eV. The relaxed ZrClBr⁻ is taken as the doublet in every method.", "ωB97M-V": 1.6, "PBE0-D3(BJ)": 1.31, "r²SCAN-D4": 1.37, "B2GP-PLYP-D3(BJ)": 1.5, "CCSD(T)": 1.62}, {"member": "ZrClI (X = I)", "note": "The methods disagree on the spin of ZrClI⁻: the quartet is lower in PBE0-D3(BJ) and r²SCAN-D4, by up to 0.09 eV. The relaxed ZrClI⁻ is taken as the doublet in every method.", "ωB97M-V": 1.66, "PBE0-D3(BJ)": 1.35, "r²SCAN-D4": 1.42, "B2GP-PLYP-D3(BJ)": 1.53, "CCSD(T)": 1.66}, {"member": "ZrCl(NH2) (X = NH2, amido)", "note": "The singlet of ZrCl(NH2) lies too close to its triplet to be sure of its spin.", "ωB97M-V": 1.03, "PBE0-D3(BJ)": 0.81, "r²SCAN-D4": 0.71, "B2GP-PLYP-D3(BJ)": 0.97, "CCSD(T)": 1.13}, {"member": "ZrCl(NMe2) (X = NMe2, dimethylamido)", "note": "The methods disagree on the spin of ZrCl(NMe2): the singlet is lower in ωB97M-V, by up to 0.02 eV. The relaxed ZrCl(NMe2) is taken as the triplet in every method.", "ωB97M-V": 0.92, "PBE0-D3(BJ)": 0.7, "r²SCAN-D4": 0.7, "B2GP-PLYP-D3(BJ)": 0.84, "CCSD(T)": 1.0}, {"member": "ZrCl(OH) (X = OH, hydroxo)", "note": "The singlet of ZrCl(OH) lies too close to its triplet to be sure of its spin.", "ωB97M-V": 1.09, "PBE0-D3(BJ)": 0.84, "r²SCAN-D4": 0.85, "B2GP-PLYP-D3(BJ)": 1.03, "CCSD(T)": 1.15}, {"member": "ZrCl(OMe) (X = OMe, methoxo)", "note": "The singlet of ZrCl(OMe) lies too close to its triplet to be sure of its spin.", "ωB97M-V": 1.12, "PBE0-D3(BJ)": 0.88, "r²SCAN-D4": 0.77, "B2GP-PLYP-D3(BJ)": 1.05, "CCSD(T)": 1.17}, {"member": "ZrCl(OEt) (X = OEt, ethoxo)", "note": "The singlet of ZrCl(OEt) lies too close to its triplet to be sure of its spin.", "ωB97M-V": 1.12, "PBE0-D3(BJ)": 0.87, "r²SCAN-D4": 0.87, "B2GP-PLYP-D3(BJ)": 1.04, "CCSD(T)": 1.18}], "agreement": {"margin": 0.05, "all methods": {"on_each_member's_sign": {"agree": 13, "disagree": 0}, "on_each_pair's_order": {"agree": 49, "disagree": 4, "too_close_to_tell": 25}}, "PBE0-D3(BJ) against ωB97M-V": {"on_each_member's_sign": {"agree": 13, "disagree": 0}, "on_each_pair's_order": {"agree": 57, "disagree": 2, "too_close_to_tell": 19}, "mean_difference": -0.213, "mean_absolute_difference_as_percent_of_the_mean_size": 20.4, "mean_absolute_difference_in_changes_between_members_as_percent_of_their_mean_size": 30.0}, "r²SCAN-D4 against ωB97M-V": {"on_each_member's_sign": {"agree": 13, "disagree": 0}, "on_each_pair's_order": {"agree": 53, "disagree": 4, "too_close_to_tell": 21}, "mean_difference": -0.215, "mean_absolute_difference_as_percent_of_the_mean_size": 21.2, "mean_absolute_difference_in_changes_between_members_as_percent_of_their_mean_size": 40.9}, "B2GP-PLYP-D3(BJ) against ωB97M-V": {"on_each_member's_sign": {"agree": 13, "disagree": 0}, "on_each_pair's_order": {"agree": 64, "disagree": 0, "too_close_to_tell": 14}, "mean_difference": -0.0746, "mean_absolute_difference_as_percent_of_the_mean_size": 6.8, "mean_absolute_difference_in_changes_between_members_as_percent_of_their_mean_size": 12.2}, "CCSD(T) against ωB97M-V": {"on_each_member's_sign": {"agree": 13, "disagree": 0}, "on_each_pair's_order": {"agree": 62, "disagree": 0, "too_close_to_tell": 16}, "mean_difference": 0.0692, "mean_absolute_difference_as_percent_of_the_mean_size": 5.9, "mean_absolute_difference_in_changes_between_members_as_percent_of_their_mean_size": 13.6}}}, {"quantity": "the peak of the total cross section for ionisation by electrons, in Å²", "methods_and_checks": ["The binary-encounter-Bethe (BEB) model, on PySCF's Hartree–Fock orbitals with its threshold moved to DFT's ionisation energy, or on G₀W₀'s levels from ωB97X-D3(BJ). Both have core potentials beyond Ne. On 1 measured peak cross section of a transition metal's compound, BEB on Hartree–Fock's levels is off by 0.30 Å² (2.0%), but that is too few to judge."], "members": [{"member": "ZrCpCl (X = Cp)", "BEB on Hartree–Fock's levels": 18.8, "BEB on G₀W₀'s levels": 21.3}, {"member": "ZrHCl (X = H)", "BEB on Hartree–Fock's levels": 9.06, "BEB on G₀W₀'s levels": 10.1}, {"member": "ZrMeCl (X = Me)", "note": "The singlet of ZrMeCl lies too close to its triplet to be sure of its spin.", "BEB on Hartree–Fock's levels": 12.0, "BEB on G₀W₀'s levels": 13.2}, {"member": "ZrEtCl (X = Et)", "note": "ZrEtCl has 1 further Zr–C contact at a bonding distance (2.60 Å) and 1 further Zr–H contact at a bonding distance (2.17 Å). The singlet of ZrEtCl lies too close to its triplet to be sure of its spin.", "BEB on Hartree–Fock's levels": 14.2, "BEB on G₀W₀'s levels": 16.1}, {"member": "ZrFCl (X = F)", "BEB on Hartree–Fock's levels": 8.99, "BEB on G₀W₀'s levels": 9.93}, {"member": "ZrCl2 (X = Cl)", "BEB on Hartree–Fock's levels": 11.1, "BEB on G₀W₀'s levels": 12.5}, {"member": "ZrClBr (X = Br)", "BEB on Hartree–Fock's levels": 12.0, "BEB on G₀W₀'s levels": 13.4}, {"member": "ZrClI (X = I)", "BEB on Hartree–Fock's levels": 13.3, "BEB on G₀W₀'s levels": 14.7}, {"member": "ZrCl(NH2) (X = NH2, amido)", "note": "The singlet of ZrCl(NH2) lies too close to its triplet to be sure of its spin.", "BEB on Hartree–Fock's levels": 11.0, "BEB on G₀W₀'s levels": 12.5}, {"member": "ZrCl(NMe2) (X = NMe2, dimethylamido)", "note": "The methods disagree on the spin of ZrCl(NMe2): the singlet is lower in ωB97M-V, by up to 0.02 eV. The relaxed ZrCl(NMe2) is taken as the triplet in every method.", "BEB on Hartree–Fock's levels": 15.9, "BEB on G₀W₀'s levels": 18.2}, {"member": "ZrCl(OH) (X = OH, hydroxo)", "note": "The singlet of ZrCl(OH) lies too close to its triplet to be sure of its spin.", "BEB on Hartree–Fock's levels": 9.97, "BEB on G₀W₀'s levels": 11.4}, {"member": "ZrCl(OMe) (X = OMe, methoxo)", "note": "The singlet of ZrCl(OMe) lies too close to its triplet to be sure of its spin.", "BEB on Hartree–Fock's levels": 12.4, "BEB on G₀W₀'s levels": 14.1}, {"member": "ZrCl(OEt) (X = OEt, ethoxo)", "note": "The singlet of ZrCl(OEt) lies too close to its triplet to be sure of its spin.", "BEB on Hartree–Fock's levels": 15.1, "BEB on G₀W₀'s levels": 16.9}], "agreement": {"BEB on G₀W₀'s levels against BEB on Hartree–Fock's levels": {"on_each_member's_sign": {"agree": 13, "disagree": 0}, "on_each_pair's_order": {"agree": 76, "disagree": 0, "too_close_to_tell": 2}, "mean_difference": 1.58, "mean_absolute_difference_as_percent_of_the_mean_size": 12.5, "mean_absolute_difference_in_changes_between_members_as_percent_of_their_mean_size": 15.9}}}, {"quantity": "the mean static electronic polarisability, in Å³", "methods_and_checks": ["ωB97M-V without its VV10 term, in PySCF, with all electrons in x2c-TZVPPall and diffuse functions. The polarisability is the electronic part alone, from the dipole in small static fields. The check that follows covers only the members that are marked as within it. On 16 measured polarisabilities (of hydrides, halides, three metallocenes and OsO4), ωB97M-V is off by a mean of 0.31 Å³ (3.6%), which passes the limit of 6% that was set beforehand, as do its trends."], "members": [{"member": "ZrCpCl (X = Cp)", "ωB97M-V": 17.8}, {"member": "ZrHCl (X = H)", "ωB97M-V": 13.4}, {"member": "ZrMeCl (X = Me)", "note": "The singlet of ZrMeCl lies too close to its triplet to be sure of its spin.", "ωB97M-V": 15.2}, {"member": "ZrEtCl (X = Et)", "note": "ZrEtCl has 1 further Zr–C contact at a bonding distance (2.60 Å) and 1 further Zr–H contact at a bonding distance (2.17 Å). The singlet of ZrEtCl lies too close to its triplet to be sure of its spin.", "ωB97M-V": 17.2}, {"member": "ZrFCl (X = F)", "ωB97M-V": 12.8}, {"member": "ZrCl2 (X = Cl)", "ωB97M-V": 13.9}, {"member": "ZrClBr (X = Br)", "ωB97M-V": 14.8}, {"member": "ZrClI (X = I)", "ωB97M-V": 16.5}, {"member": "ZrCl(NH2) (X = NH2, amido)", "note": "The singlet of ZrCl(NH2) lies too close to its triplet to be sure of its spin.", "ωB97M-V": 14.7}, {"member": "ZrCl(NMe2) (X = NMe2, dimethylamido)", "note": "The methods disagree on the spin of ZrCl(NMe2): the singlet is lower in ωB97M-V, by up to 0.02 eV. The relaxed ZrCl(NMe2) is taken as the triplet in every method.", "ωB97M-V": 18.5}, {"member": "ZrCl(OH) (X = OH, hydroxo)", "note": "The singlet of ZrCl(OH) lies too close to its triplet to be sure of its spin.", "ωB97M-V": 13.7}, {"member": "ZrCl(OMe) (X = OMe, methoxo)", "note": "The singlet of ZrCl(OMe) lies too close to its triplet to be sure of its spin.", "ωB97M-V": 15.9}, {"member": "ZrCl(OEt) (X = OEt, ethoxo)", "note": "The singlet of ZrCl(OEt) lies too close to its triplet to be sure of its spin.", "ωB97M-V": 17.8}]}]}